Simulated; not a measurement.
{"formula": "Co3FeS8", "space_group": "R-3", "property": "orbital make-up of the electronic states", "method": {"name": "r²SCAN, with Löwdin's projections of the states", "program": "our DFT code", "known_error": "In our tests on 61 crystals, our DFT code and VASP agreed within 0.05 eV on a centre and 1 point on a share nine times in ten, but another choice of orbitals often changes a share by 10 to 60% of itself, and typically moves a centre by 0.1 eV, or by 0.3 for an early metal's d and 0.7 for a metal's p."}, "notes": ["Our DFT code projects the states on free atoms' orbitals, made orthogonal by Löwdin's method, and our own script averages over energy, so counts and shares are approximate.", "A shell's centre is the mean energy of the middle 80% of its filled states, over all its element's atoms, and its marks are the means around their 10% and 90% points. Its count includes its share of the bonds, so a formally empty shell has one too.", "Energies are from the Fermi level, and states are counted down to −12 eV, or −17 for S 3p. A shell may have gaps between its marks, so its centre is a mean and needn't be a level. Weight in a distant band can pull a mark far out, and the centre too.", "Densities of states are of both spins, and are converged to about 5%, except beside narrow peaks and in dips. Those at the Fermi level are averaged over about 0.1 eV, so beside a steep edge they take in its tail.", "The rest of the states lies in shells that aren't named, such as most elements' outer s, or in no orbital, as between the atoms. Most metals' empty p shells aren't projected on, so their neighbours' counts and shares take in part of that weight.", "The remaining notes are on the crystal's structure and ground state.", "Without a U, r²SCAN can turn an insulating sulfide or selenide with moments into a metal, as r²SCAN did GaV₄S₈ in our tests, though most such metals had no gap in HSE06 either.", "r²SCAN can give a metal moments that are too large, or that the real one lacks, and can choose the wrong order."], "structure": {"cell": {"a": 7.771, "c": 9.527}, "sites": [["Co", "9d", 0.5, 0, 0.5], ["Fe", "3b", 0, 0, 0.5], ["S", "6c", 0, 0, 0.1094], ["S", "18f", 0.0185, 0.2554, 0.3719]], "relaxed_in": "r²SCAN", "starting_structure": "a calculated one from the Materials Project"}, "values": {"filled_shells": {"Co 3d": {"electrons_per_atom": 7.7, "centre_eV": -2.12, "lower_mark_eV": -4.8, "upper_mark_eV": -1.0}, "Fe 3d": {"electrons_per_atom": 6.8, "centre_eV": -2.0, "lower_mark_eV": -4.9, "upper_mark_eV": -1.1}, "S 3p": {"electrons_per_atom": 4.3, "centre_eV": -5.29, "lower_mark_eV": -8.6, "upper_mark_eV": -2.4}}, "states_at_the_fermi_level_per_eV_per_atom": 0.3, "mean_states_per_eV_per_atom_in_ranges_from_the_fermi_level": {"−1.5 to 0 eV": 0.66, "−0.3 to 0 eV": 0.4, "0 to 0.3 eV": 0.26, "0 to 1.5 eV": 0.4}, "shares_at_the_fermi_level_percent": {"Co 3d": 45, "S 3p": 39, "Fe 3d": 9, "the rest": 7}, "states_at_the_fermi_level_per_eV_per_atom_of_its_element": {"Co 3d": 0.54, "Fe 3d": 0.35, "S 3p": 0.18}}, "ground_state": {"method": "r²SCAN", "program": "our DFT code", "energy_above_hull_meV_per_atom": 12, "magnetic_order": "ferromagnetic"}, "notes_on_the_results": {"notes": ["Within 1.5 eV of the Fermi level the density of states, per eV and atom and averaged over about 0.1 eV, is highest (2.00) at −1.45 eV. It stays above half of that from −2.33 to −1.12 eV, which reaches beyond those 1.5 eV. Within 1.5 eV of the Fermi level it is lowest (0.011) at −0.90 eV."]}, "run_times": {"this_property": ["Our DFT code, r²SCAN single point with density of states (12 atoms, 7×7×7 k-mesh, 12×12×12 k-mesh for the density of states, spin-polarised): 44 s on 16 vCPUs (AMD EPYC)."]}}